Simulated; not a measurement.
{"formula": "CuMg14FeO16", "space_group": "P4/mmm", "property": "plasma frequency and Fermi velocity", "method": {"name": "r²SCAN+U (U = 2.5 eV on Fe)", "program": "The DFT code and BoltzTraP2 26.3.1", "known_error": "In our tests on 28 metals, its plasma frequencies missed the measured ones by 13% in the median and were mostly too high, most of all in the magnets Fe and FeSn, at 1.7 and 2.6 times the measured."}, "notes": ["BoltzTraP2 interpolated the bands from 792 irreducible k-points. The sums over the Fermi surface are at 300 K, without spin–orbit coupling. The plasma frequency is Drude's, unscreened. All electrons are taken to have one mean free path λ, which isn't calculated. Correlations that make electrons heavier are left out.", "These figures depend on the U, and this method can leave a real Mott insulator metallic.", "These are the figures of the magnetic order that is given, and can change much with that order.", "The remaining notes are on the crystal's structure and ground state.", "r²SCAN binds monovalent Cu in oxides too weakly against divalent Cu and the metal, by about 0.1 eV for each Cu atom in our test against measurement. So it makes Cu₂O unstable against CuO and Cu, though the real one is stable.", "r²SCAN+U can choose the wrong magnetic order, or give one to a crystal that really has none."], "caution": "Some of these results are doubtful; see the notes after them.", "structure": {"cell": {"a": 8.455, "c": 4.193}, "sites": [["Cu", "1a", 0, 0, 0], ["Mg", "2f", 0, 0.5, 0], ["Mg", "4j", 0.247, 0.247, 0], ["Mg", "4m", 0.2491, 0, 0.5], ["Mg", "4o", 0.2478, 0.5, 0.5], ["Fe", "1c", 0.5, 0.5, 0], ["O", "1b", 0, 0, 0.5], ["O", "1d", 0.5, 0.5, 0.5], ["O", "2e", 0, 0.5, 0.5], ["O", "4k", 0.2502, 0.2502, 0.5], ["O", "4l", 0.2586, 0, 0], ["O", "4n", 0.2506, 0.5, 0]], "relaxed_in": "r²SCAN+U (U = 2.5 eV on Fe)", "starting_structure": "a calculated one from the Materials Project"}, "values": {"plasma_frequency_eV": 1.06, "rms_fermi_velocity_1e5_m_per_s": 2.54, "resistivity_times_mean_free_path_1e-16_ohm_m2": 135, "lowest_plasma_frequency_eV": 0.07, "highest_plasma_frequency_eV": 1.84, "resistivity_times_mean_free_path_along_best_axis_1e-16_ohm_m2": 46.0, "resistivity_times_mean_free_path_along_worst_axis_1e-16_ohm_m2": null, "spin_polarisation_of_current_percent": 46}, "ground_state": {"method": "r²SCAN+U", "program": "dft", "energy_above_hull_meV_per_atom": 39, "magnetic_order": "ferrimagnetic", "kind_of_order_is_decided_in_this_method": false}, "notes_on_the_results": {"notes": ["The plasma frequency is 0.07 eV in the ab plane and 1.84 along c, with a root mean square of 1.06.", "The resistivity times λ is 4700 × 10⁻¹⁶ Ω m² in the ab plane and 46.0 along c, with a harmonic mean of 135. A product of over 999 isn't given as a value, since it is only rough, and the k-mesh's noise can make it far too low.", "The mean plasma frequency is 0.91 eV for the majority spin and 0.55 eV for the minority spin, which add in squares. In these sums the two spins have 0.03 and 0.04 states per eV and atom, with root-mean-square velocities of 3.41 and 1.72 × 10⁵ m/s. With one relaxation time, the current's spin polarisation is 46%, in favour of the majority spin.", "A plasma frequency under 0.2 eV may be mostly the k-mesh's noise.", "Its free electrons move almost only along one direction. Such a metal often opens a gap by a Peierls distortion, which needs a larger cell or less symmetry than the relaxation allows.", "The remaining notes are on the crystal's structure and ground state.", "The magnetic order is undecided, since the lowest states are too close to rank with confidence.", "The ground state's Fermi level lies about 1.0 eV below a gap of about 1.0 eV, with 1 hole between them for every 32 atoms.", "The crystal comes out as a metal with its U, which suits insulators: a U favours moments, and an order of charges or orbitals that would open a gap can be missed."]}, "run_times": {"this_property": ["r²SCAN+U single point with band energies, 8 runs (32 atoms, 704 k-points, spin-polarised): from 68 s (bands at 52 k-points) to 2.3 min (bands at 320 k-points) on 16 vCPUs, summing to 14 min.", "BoltzTraP2, band interpolation and Boltzmann transport, 4 runs (32 atoms, 4 bands): from 3 s (52 irreducible k-points) to 6 s (792 irreducible k-points) on 4 vCPUs, summing to 15 s.", "Together these used 3.7 vCPU-hours."]}}